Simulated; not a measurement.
{"material": "A free film of antipolar orthorhombic (Pbca) Hf0.5Zr0.5O2 with (210) faces, 5 layers of cations thick, at its crystal's own lattice, bare", "series": ["A free film of antipolar orthorhombic (Pbca) Hf0.5Zr0.5O2 with (210) faces, at its crystal's own lattice, bare. What changes is the thickness.", "A free film of Hf0.5Zr0.5O2 with faces that come from the fluorite cube's {110}, 5 layers of cations thick, at its crystal's own lattice, bare. What changes is the phase and its face.", "A free film of a compound in the phase antipolar orthorhombic (Pbca) with (210) faces, 5 layers of cations thick, at its crystal's own lattice, bare. What changes is the compound."], "method": "Plane-wave PAW DFT in VASP 6.6.1, with static nuclei and a 600 eV cutoff, on a neutral periodic film of Zr10Hf10O40 with 14 Å of vacuum and a dipole correction. It was cut from the crystal's r²SCAN+rVV10 structure (indexed on a cell of 10.024, 5.238 and 5.063 Å at 90.0°, 90.0° and 90.0°), with a face of 5.063 × 14.499 Å at 90.0°. Hf and Zr fill alternate planes, which cross the film. Energies are on a 2×1 k-mesh that is shifted off Γ. Levels are on a 2×2 one with Γ, which can miss a band's edge, and so are HSE06's energies, as differences from r²SCAN+rVV10's. One-shot HSE06 is HSE06's energy and levels on r²SCAN+rVV10's orbitals, without self-consistency. There is no vibrational energy, substrate or electrode. The learned potential PET-MAD, with an electrostatic term of ours, relaxed 3706 arrangements of a face on 6 cuts of the crystal, with the inside held, and then 106 whole films. It also relaxed 7 starts made from the forms that like films take at another thickness or strain, in a smaller cell or in a like compound, or from its own with Hf and Zr exchanged. With steps from PET-MAD, r²SCAN+rVV10 relaxed 6 structures, and this is the lowest that keeps the phase. The others ended +0.00, +0.02, +0.03, +0.33 and -0.78 eV from it. No larger cell was searched, and no other phase unless this film or a like one fell into it. Every atom was free, with no symmetry. The other functionals' values are single points on that structure and on its crystal's. By our own marks, a film keeps its phase if at most a twentieth of its middle layers' bonds break, as few are new, and as vectors they lie within 0.35 Å of the crystal's on average. A bond that moves by over 1.2 Å counts as broken.", "known_errors": ["r²SCAN+rVV10's bare surface energies, as means over Wulff shapes, against 17 measured on oxides, nearly all by calorimetry on powders: 28% off on average (our mark is 25%), and 7 are too large in size; the changes between them are 79% off (mark 50%), and 37 of 49 go the right way. This missed our marks. The measurements disagree too: monoclinic ZrO2 has 3.45 J/m² by its heat of solution (Radha et al., 2009), and 1.93 by that of adsorbing water (Drazin and Castro, 2015).", "r²SCAN+rVV10's shifts of the outer atoms, against 18 from diffraction on TiO2, Al2O3, MgO and ZnO: 64% off on average (our mark is 40%), and 12 are too large in size; 16 of 18 have the right sign. This missed our marks.", "The crystals' ionisation energies in HSE06, one-shot or self-consistent, against 9 from photoemission on oxides and GaN: 7% off on average (our mark is 10%), and 3 are too large in size; the changes between them are 71% off (mark 50%), and 24 of 27 go the right way. This missed our marks.", "A search with twice the effort, from another seed, found a lower form, by over 0.02 J/m², in 0 of 40 bare films that keep their phase. The largest gain was 0.00 J/m², or 0% of their mean surface energy.", "The records give the forms so found, but a film with no such start may have missed as much.", "In PBEsol, Quantum ESPRESSO's energies for each area differ from VASP's by 1.1% on average, in 82 of our bare films.", "On average over the 306 of our bare Hf0.5Zr0.5O2 films that had both, one-shot HSE06 differs from self-consistent HSE06 by 0.2% in the energy for each area, +0.05 eV (+0.6%) in the ionisation energy and +0.13 eV (+2.4%) in the gap."], "doubts": ["Some of these results are doubtful; see the notes after them."], "thickness_at_the_crystal's_density_nm": 0.91, "r²SCAN+rVV10_phase": "Of the 78 bonds that its middle has as cut, it has broken 0, and it has made 0 new. As vectors they lie 0.12 Å from the crystal's. The coordination there is 6.9. So it keeps its phase. It is only metastable, as another film that was found lies 0.78 eV a cell (39 meV per cation) lower in r²SCAN+rVV10, at the same lattice. Of the 62 bonds that that one's middle has as cut, it has broken 8, and it has made 5 new. As vectors they lie 0.68 Å from the crystal's. The coordination there is 6.7. So it has left its phase, as it was cut. Of the compound's crystals that we calculated, each turned and strained to fit, the nearest to its middle is tetragonal (P4₂/nmc), with the atoms a root-mean-square 0.44 Å off, and the next is polar orthorhombic (Pca2₁), at 0.53 Å. That is no close fit.", "energies": {"about": "The film's energy over that of its crystal, for the area of its two faces, so it's their mean.", "surface_energy_J_per_m2": {"r²SCAN+rVV10": 2.049, "r²SCAN": 1.8, "PBEsol": 1.69, "LDA": 1.919, "one-shot HSE06": 1.669, "spread_as_percent_of_the_main_value": 19}, "the_compound's_usual_phase": "monoclinic (P2₁/c)", "the_film's_energy_over_that_phase's_crystal_meV_per_cation": {"r²SCAN+rVV10": 960.8, "r²SCAN": 866.0, "PBEsol": 815.5, "LDA": 906.8, "one-shot HSE06": 819.7}, "its_own_crystal's_part_of_that_meV_per_cation": {"r²SCAN+rVV10": 22.0, "r²SCAN": 41.3, "PBEsol": 41.1, "LDA": 27.2, "one-shot HSE06": 55.1}}, "r²SCAN+rVV10_stress": {"about": "The film's stress beyond its crystal's, as the mean of its two faces. It's positive where a face would shrink, and x is along the cell's first axis.", "surface_stress_N_per_m": {"xx": -1.83, "yy": 3.6, "xy": 0.0}}, "levels_eV": {"the_top's_vacuum_over_the_bottom's": {"r²SCAN+rVV10": -0.2, "r²SCAN": -0.2, "PBEsol": -0.2, "LDA": -0.18}, "about_the_edges": "Against the vacuum beside each face. The film's own edges are its last filled and first empty levels, wherever in the film they lie. The crystal's edges are those of the bulk, placed by the mean potential at the middle layers' cations, so they leave out surface states and confinement.", "the_film's_own_edges": {"r²SCAN+rVV10": {"top": {"ionisation_energy": 5.37, "electron_affinity": 1.78}, "bottom": {"ionisation_energy": 5.56, "electron_affinity": 1.97}, "gap": 3.59}, "one-shot HSE06": {"top": {"ionisation_energy": 6.14, "electron_affinity": 1.31}, "bottom": {"ionisation_energy": 6.34, "electron_affinity": 1.51}, "gap": 4.83}}, "the_crystal's_edges": {"r²SCAN+rVV10": {"top": {"ionisation_energy": 6.29, "electron_affinity": 1.74}, "bottom": {"ionisation_energy": 6.49, "electron_affinity": 1.94}, "gap": 4.55}, "one-shot HSE06": {"top": {"ionisation_energy": 7.05, "electron_affinity": 1.26}, "bottom": {"ionisation_energy": 7.24, "electron_affinity": 1.46}, "gap": 5.79}}}, "r²SCAN+rVV10_structure": {"about": "Coordinations are Hoppe's effective ones, with their weighted bond lengths. An anion's charge is Bader's, with its hydrogens'. A face's anions are those down to 1.2 Å under its outer layer of cations.", "space_group_within_0.05_A": "Pc", "its_cut_leaves_two_like_faces": false, "the_crystal": {"coordination": 6.9, "bond_A": 2.141, "bader_charge_e": 2.67, "anions": ["8 O on 3 cations at 2.11 Å, -1.33 e", "8 O on 4 cations at 2.18 Å, -1.34 e"]}, "layers_of_cations_from_the_top": {"coordination": [5.3, 6.6, 6.9, 6.6, 4.5], "bond_A": [2.069, 2.137, 2.138, 2.143, 2.04], "bader_charge_e": [2.58, 2.65, 2.67, 2.66, 2.58]}, "spacings_between_them_A": [1.311, 2.181, 1.619, 1.85], "their_changes_from_the_crystal's_percent": [-16.0, 5.8, 3.8, -10.2], "each_face's_anions_and_any_foreign_ones_inside": {"top": ["2 O on 2 cations at 2.00 Å, -1.25 e", "8 O on 3 cations at 2.11 Å, -1.32 e"], "bottom": ["4 O on 2 cations at 2.00 Å, -1.27 e", "4 O on 3 cations at 2.16 Å, -1.32 e"]}, "cell_A": [[5.063, 0.0, 0.0], [0.0, 14.499, 0.0], [0.0, 0.0, 22.2]], "fractional_positions": {"O": "0.4953 0.3714 0.6854; 0.0079 0.8713 0.6854; 0.1038 0.0669 0.6848; 0.3996 0.5671 0.6848; 0.5228 0.8849 0.6816; 0.9804 0.3850 0.6816; 0.8972 0.6344 0.6623; 0.6062 0.1344 0.6623; 0.1102 0.2389 0.6302; 0.3932 0.7389 0.6301; 0.5065 0.9917 0.5913; 0.9965 0.4917 0.5913; 0.6111 0.2964 0.5871; 0.8921 0.7964 0.5871; 0.5023 0.4864 0.5869; 0.0008 0.9864 0.5869; 0.0062 0.1347 0.5262; 0.4969 0.6347 0.5262; 0.1274 0.3299 0.5236; 0.3755 0.8299 0.5236; 0.5098 0.1442 0.5204; 0.9932 0.6442 0.5203; 0.8640 0.8942 0.4798; 0.6389 0.3942 0.4798; 0.3757 0.9957 0.4684; 0.1273 0.4957 0.4683; 0.8745 0.0648 0.4276; 0.6285 0.5648 0.4275; 0.5140 0.2458 0.4255; 0.9889 0.7458 0.4254; 0.0210 0.2523 0.4237; 0.4818 0.7523 0.4237; 0.3632 0.0809 0.3645; 0.1398 0.5809 0.3645; 0.4966 0.8959 0.3549; 0.0060 0.3959 0.3549; 0.9825 0.8975 0.3542; 0.5201 0.3974 0.3542; 0.7974 0.1608 0.3146; 0.7053 0.6609 0.3146", "Hf": "0.7472 0.2674 0.6670; 0.7560 0.7673 0.6670; 0.2419 0.3728 0.6086; 0.2612 0.8728 0.6086; 0.7434 0.0187 0.5132; 0.7596 0.5186 0.5132; 0.2564 0.1304 0.4446; 0.2465 0.6304 0.4446; 0.7638 0.2830 0.3564; 0.7390 0.7831 0.3564", "Zr": "0.7771 0.9956 0.6661; 0.7260 0.4956 0.6661; 0.2523 0.1108 0.6064; 0.2508 0.6108 0.6064; 0.7684 0.2611 0.5052; 0.7345 0.7610 0.5052; 0.2351 0.8780 0.4280; 0.2677 0.3780 0.4280; 0.7168 0.0320 0.3496; 0.7861 0.5320 0.3495"}}, "notes_on_the_results": {"doubts": ["No barrier towards the lower film was calculated, so this one may only rest on a shoulder on the way there."]}, "run_times": ["a crystal's r²SCAN+rVV10 relaxation in VASP, with steps from PET-MAD, 6 runs (12 to 24 atoms): 246 to 776 s each on 16 vCPUs (AMD EPYC, Intel Xeon).", "a search of the faces with the learned potential PET-MAD, 6 runs (60 atoms): 812 to 1,703 s each on 16 vCPUs (AMD EPYC, Intel Xeon).", "a film's r²SCAN+rVV10 relaxation in VASP, with steps from PET-MAD, 6 runs (60 atoms): 586 to 1,408 s each on 16 vCPUs (AMD EPYC, Intel Xeon).", "relaxations with the learned potential PET-MAD, 4 runs (60 atoms): 43 to 139 s each on 8 vCPUs (AMD EPYC, Intel Xeon).", "a film's single points in VASP, in r²SCAN+rVV10, r²SCAN, PBEsol and the LDA, with Bader's charges by critic2 (60 atoms): 1,394 s on 16 vCPUs (AMD EPYC).", "a film's one-shot HSE06 single point in VASP, after one in r²SCAN+rVV10 (60 atoms): 860 s on 32 vCPUs (Intel Xeon).", "a crystal's single points in VASP, in r²SCAN+rVV10, r²SCAN, PBEsol and the LDA, with Bader's charges by critic2, 3 runs (12 to 24 atoms): 291 to 362 s each on 16 vCPUs (AMD EPYC, Intel Xeon).", "a crystal's one-shot HSE06 single point in VASP, after one in r²SCAN+rVV10, 2 runs (24 atoms): 251 to 497 s each on 16 vCPUs (AMD EPYC, Intel Xeon).", "a crystal's one-shot HSE06 single point in VASP, after one in r²SCAN+rVV10 (12 atoms): 210 s on 8 vCPUs (AMD EPYC)."]}